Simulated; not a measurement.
{"formula": "Cs2Sr2BiSb", "space_group": "P4mm", "property": "Bader charges", "method": {"name": "r²SCAN+rVV10, with Bader's analysis of the density", "program": "our DFT code", "known_error": "In our tests on over 100 crystals, our DFT code's and VASP's mean charges of an element differed by 0.01 e in the median, and by about 0.3 e at most, in perchlorates, where our DFT code's match a calculation with all the electrons."}, "notes": ["A Bader charge is not an oxidation state: in a salt it's usually smaller, and in an alloy it also counts how the atoms share the space.", "Our own script averages the atoms' charges, and gives any maximum of the density on a bond between two like atoms of a non-metal or metalloid to those atoms.", "The values leave out spin–orbit coupling.", "The remaining notes are on the crystal's structure and ground state.", "Without spin–orbit coupling, the gap in r²SCAN+rVV10 of a compound of Pb, Bi or Po can be far wider than the real one, as it is in PbTe and Bi₂Te₃.", "With spin–orbit coupling a gap in r²SCAN+rVV10 is usually too narrow, so it needn't be nearer the real one than the gap without."], "structure": {"cell": {"a": 5.705, "c": 8.874}, "sites": [["Cs", "1a", 0, 0, 0], ["Cs", "1b", 0.5, 0.5, 0.2612], ["Sr", "2c", 0.5, 0, 0.6353], ["Bi", "1a", 0, 0, 0.4329], ["Sb", "1b", 0.5, 0.5, 0.8273]], "relaxed_in": "r²SCAN+rVV10", "starting_structure": "a calculated one from the Open Quantum Materials Database"}, "values": {"mean_charges_e": {"Cs": 0.69, "Sr": 1.33, "Bi": -2.0, "Sb": -2.05}, "mean_basin_volumes_Å3": {"Cs": 46.8, "Sr": 23.8, "Bi": 72.7, "Sb": 70.7}}, "ground_state": {"method": "r²SCAN+rVV10", "program": "our DFT code", "energy_above_hull_meV_per_atom": 0, "magnetic_order": "none"}, "run_times": {"this_property": ["Our DFT code, r²SCAN+rVV10 single point with Bader charges (6 atoms, 150 k-points): 25 s on 4 vCPUs (Intel Xeon)."]}}